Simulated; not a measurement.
{"series": "Crystals of M(thd)3(bipy) (thd is CC(C)(C)C(=O)C=C([O-])C(C)(C)C; bipy is c1ccnc(c1)-c1ccccn1)", "what_changes": "the metal M, or the crystal's form", "about": "These values are gathered from the members' own records, and the series may have further members that aren't given here. A pair of members is compared in the methods that have both. The methods disagree on it if two put it in opposite orders, each by more than any stated margin, and it's otherwise too close to tell if one is within that margin. Signs are counted likewise. A percentage is null where the mean size is within the margin. Agreement between methods doesn't show that they're right.", "quantities": [{"quantity": "the static energy of sublimation, in kJ/mol", "methods_and_checks": ["Plane-wave PAW DFT in VASP 6.6.1, at 520 eV, without spin–orbit coupling. rev-vdW-DF2 relaxed the crystal, with its cell and in its starting symmetry unless a mode at Γ proved clearly unstable, and the free molecule. r²SCAN-D4, r²SCAN+rVV10 and, in all but the dearest crystals, PBE0-D4 are single points on those structures. The compound is taken to stay this crystal and to evaporate whole: melting, other crystal forms, the loss of a ligand and decomposition weren't calculated, so a value doesn't show that it can be sublimed. In a check against measurements, rev-vdW-DF2 met our marks for enthalpies and temperatures, but missed our mark for changes between like compounds. They're mostly halides, carbonyls, cyclopentadienyls and β-diketonates, with no amide or alkoxide. Some vibrations, single points and gases' shapes were redone after its first scores. On 69 measured crystals the enthalpy's mean error was 13% in rev-vdW-DF2, 13% in r²SCAN-D4, 19% in r²SCAN+rVV10 and 11% in PBE0-D4, with biases of +8%, +3%, +17% and +3%. Part of that is the measurements', as two of one compound differ by 13% on average, in the 39 that have several. In rev-vdW-DF2 the change between 92 like pairs was off by 14 kJ/mol (81% of its mean size), with the right sign in 40 of the 53 changes of 10 kJ/mol or more. On 29, the kelvins at which a measured pressure is reached were off by 8%, 12%, 8% and 12%, in that order of methods, and the pressures by a mean 1.0, 1.6, 1.0 and 1.7 powers of ten. For the 16 metal-organics, hypothetical packings included, log10 of the calculated pressure over the measured one averaged +1.2, +1.9, +0.1 and +2.4, and 9 M(acac)3's entropies of sublimation were 12 to 20% too high, which r²SCAN+rVV10's high enthalpies offset. Hypothetical packings were off by 24% in 25 enthalpies and 15% in 6 temperatures, in rev-vdW-DF2. The worst temperature, ZrBr4's, was off by -44%."], "members": [{"member": "Y(thd)3(bipy) in P-1, hypothetical, packed as its analogue in COD 1519646", "note": "Free Y(thd)3(bipy) has 1 mode under 15 cm⁻¹ in size. Unless it's only a group's turning, such a mode swings too far in the harmonic model, and each may overstate the pressure two to four times.", "rev-vdW-DF2": 206.5, "r²SCAN-D4": 181.6, "r²SCAN+rVV10": 215.3, "PBE0-D4": 174.1}, {"member": "La(thd)3(bipy) in P-1, hypothetical, packed as its analogue in COD 1519646", "note": "Free La(thd)3(bipy) has 2 modes under 15 cm⁻¹ in size. Unless it's only a group's turning, such a mode swings too far in the harmonic model, and each may overstate the pressure two to four times.", "rev-vdW-DF2": 216.4, "r²SCAN-D4": 192.0, "r²SCAN+rVV10": 225.1, "PBE0-D4": 185.4}, {"member": "Gd(thd)3(bipy) in P-1, hypothetical, packed as its analogue in COD 1519646", "note": "Free Gd(thd)3(bipy) has 1 mode under 15 cm⁻¹ in size. Unless it's only a group's turning, such a mode swings too far in the harmonic model, and each may overstate the pressure two to four times.", "rev-vdW-DF2": 208.6, "r²SCAN-D4": 183.9, "r²SCAN+rVV10": 217.3, "PBE0-D4": 176.7}, {"member": "Dy(thd)3(bipy) in P-1, COD 1519646", "note": "Free Dy(thd)3(bipy) has 1 mode under 15 cm⁻¹ in size. Unless it's only a group's turning, such a mode swings too far in the harmonic model, and each may overstate the pressure two to four times.", "rev-vdW-DF2": 206.7, "r²SCAN-D4": 181.8, "r²SCAN+rVV10": 215.4, "PBE0-D4": 174.6}, {"member": "Lu(thd)3(bipy) in P-1, hypothetical, packed as its analogue in COD 1519646", "rev-vdW-DF2": 202.3, "r²SCAN-D4": 176.5, "r²SCAN+rVV10": 210.7, "PBE0-D4": 169.1}], "agreement": {"margin": 2.0, "all methods": {"on_each_member's_sign": {"agree": 5, "disagree": 0}, "on_each_pair's_order": {"agree": 7, "disagree": 0, "too_close_to_tell": 3}}, "r²SCAN-D4 against rev-vdW-DF2": {"on_each_member's_sign": {"agree": 5, "disagree": 0}, "on_each_pair's_order": {"agree": 8, "disagree": 0, "too_close_to_tell": 2}, "mean_difference": -24.9, "mean_absolute_difference_as_percent_of_the_mean_size": 12.0, "mean_absolute_difference_in_changes_between_members_as_percent_of_their_mean_size": 9.9}, "r²SCAN+rVV10 against rev-vdW-DF2": {"on_each_member's_sign": {"agree": 5, "disagree": 0}, "on_each_pair's_order": {"agree": 7, "disagree": 0, "too_close_to_tell": 3}, "mean_difference": 8.66, "mean_absolute_difference_as_percent_of_the_mean_size": 4.2, "mean_absolute_difference_in_changes_between_members_as_percent_of_their_mean_size": 2.6}, "PBE0-D4 against rev-vdW-DF2": {"on_each_member's_sign": {"agree": 5, "disagree": 0}, "on_each_pair's_order": {"agree": 8, "disagree": 0, "too_close_to_tell": 2}, "mean_difference": -32.1, "mean_absolute_difference_as_percent_of_the_mean_size": 15.4, "mean_absolute_difference_in_changes_between_members_as_percent_of_their_mean_size": 16.2}}}, {"quantity": "the temperature at which the crystal's vapour pressure is 133 Pa, in K", "methods_and_checks": ["Plane-wave PAW DFT in VASP 6.6.1, at 520 eV, without spin–orbit coupling. rev-vdW-DF2 relaxed the crystal, with its cell and in its starting symmetry unless a mode at Γ proved clearly unstable, and the free molecule. r²SCAN-D4, r²SCAN+rVV10 and, in all but the dearest crystals, PBE0-D4 are single points on those structures. The compound is taken to stay this crystal and to evaporate whole: melting, other crystal forms, the loss of a ligand and decomposition weren't calculated, so a value doesn't show that it can be sublimed. Every method shares rev-vdW-DF2's harmonic vibrations. The crystal has no thermal expansion or disorder, which overstates the entropy of sublimation and the pressure. The gas is ideal, with one conformer and any mirror image. Above its melting point the real pressure is the liquid's, which is lower. In a check against measurements, rev-vdW-DF2 met our marks for enthalpies and temperatures, but missed our mark for changes between like compounds. They're mostly halides, carbonyls, cyclopentadienyls and β-diketonates, with no amide or alkoxide. Some vibrations, single points and gases' shapes were redone after its first scores. On 69 measured crystals the enthalpy's mean error was 13% in rev-vdW-DF2, 13% in r²SCAN-D4, 19% in r²SCAN+rVV10 and 11% in PBE0-D4, with biases of +8%, +3%, +17% and +3%. Part of that is the measurements', as two of one compound differ by 13% on average, in the 39 that have several. In rev-vdW-DF2 the change between 92 like pairs was off by 14 kJ/mol (81% of its mean size), with the right sign in 40 of the 53 changes of 10 kJ/mol or more. On 29, the kelvins at which a measured pressure is reached were off by 8%, 12%, 8% and 12%, in that order of methods, and the pressures by a mean 1.0, 1.6, 1.0 and 1.7 powers of ten. For the 16 metal-organics, hypothetical packings included, log10 of the calculated pressure over the measured one averaged +1.2, +1.9, +0.1 and +2.4, and 9 M(acac)3's entropies of sublimation were 12 to 20% too high, which r²SCAN+rVV10's high enthalpies offset. Hypothetical packings were off by 24% in 25 enthalpies and 15% in 6 temperatures, in rev-vdW-DF2. The worst temperature, ZrBr4's, was off by -44%."], "members": [{"member": "Y(thd)3(bipy) in P-1, hypothetical, packed as its analogue in COD 1519646", "note": "Free Y(thd)3(bipy) has 1 mode under 15 cm⁻¹ in size. Unless it's only a group's turning, such a mode swings too far in the harmonic model, and each may overstate the pressure two to four times.", "rev-vdW-DF2": 510.0, "r²SCAN-D4": 446.0, "r²SCAN+rVV10": 532.0, "PBE0-D4": 427.0}, {"member": "La(thd)3(bipy) in P-1, hypothetical, packed as its analogue in COD 1519646", "note": "Free La(thd)3(bipy) has 2 modes under 15 cm⁻¹ in size. Unless it's only a group's turning, such a mode swings too far in the harmonic model, and each may overstate the pressure two to four times.", "rev-vdW-DF2": 508.0, "r²SCAN-D4": 449.0, "r²SCAN+rVV10": 529.0, "PBE0-D4": 433.0}, {"member": "Gd(thd)3(bipy) in P-1, hypothetical, packed as its analogue in COD 1519646", "note": "Free Gd(thd)3(bipy) has 1 mode under 15 cm⁻¹ in size. Unless it's only a group's turning, such a mode swings too far in the harmonic model, and each may overstate the pressure two to four times.", "rev-vdW-DF2": 512.0, "r²SCAN-D4": 449.0, "r²SCAN+rVV10": 534.0, "PBE0-D4": 431.0}, {"member": "Dy(thd)3(bipy) in P-1, COD 1519646", "note": "Free Dy(thd)3(bipy) has 1 mode under 15 cm⁻¹ in size. Unless it's only a group's turning, such a mode swings too far in the harmonic model, and each may overstate the pressure two to four times.", "rev-vdW-DF2": 510.0, "r²SCAN-D4": 446.0, "r²SCAN+rVV10": 533.0, "PBE0-D4": 428.0}, {"member": "Lu(thd)3(bipy) in P-1, hypothetical, packed as its analogue in COD 1519646", "rev-vdW-DF2": 506.0, "r²SCAN-D4": 439.0, "r²SCAN+rVV10": 528.0, "PBE0-D4": 420.0}], "agreement": {"margin": 5.0, "all methods": {"on_each_member's_sign": {"agree": 5, "disagree": 0}, "on_each_pair's_order": {"agree": 1, "disagree": 0, "too_close_to_tell": 9}}, "r²SCAN-D4 against rev-vdW-DF2": {"on_each_member's_sign": {"agree": 5, "disagree": 0}, "on_each_pair's_order": {"agree": 1, "disagree": 0, "too_close_to_tell": 9}, "mean_difference": -63.4, "mean_absolute_difference_as_percent_of_the_mean_size": 12.5, "mean_absolute_difference_in_changes_between_members_as_percent_of_their_mean_size": null}, "r²SCAN+rVV10 against rev-vdW-DF2": {"on_each_member's_sign": {"agree": 5, "disagree": 0}, "on_each_pair's_order": {"agree": 1, "disagree": 0, "too_close_to_tell": 9}, "mean_difference": 22.0, "mean_absolute_difference_as_percent_of_the_mean_size": 4.3, "mean_absolute_difference_in_changes_between_members_as_percent_of_their_mean_size": null}, "PBE0-D4 against rev-vdW-DF2": {"on_each_member's_sign": {"agree": 5, "disagree": 0}, "on_each_pair's_order": {"agree": 1, "disagree": 0, "too_close_to_tell": 9}, "mean_difference": -81.4, "mean_absolute_difference_as_percent_of_the_mean_size": 16.0, "mean_absolute_difference_in_changes_between_members_as_percent_of_their_mean_size": null}}}]}